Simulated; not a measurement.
{"formula": "InSn", "space_group": "P4/mmm", "property": "optical response and colour of a metal", "method": {"name": "r²SCAN", "program": "dft", "known_error": "In our tests on 21 metals, its reflectance near 633 nm missed the measured one by 4 percentage points in the median, but by 19 to 28 in copper, TiN and AuAl₂, and in an earlier test by 38 in VN."}, "notes": ["The spectrum is that of independent particles, without local fields or spin–orbit coupling. The free electrons' damping isn't calculated, but taken as 0.1 eV. The transitions between bands are smeared by 0.1 eV, and their lifetimes, which would smooth peaks and dips, are left out.", "A reflectance is a flat surface's at normal incidence, and the colour is that of its mirror reflection in daylight. They and ε are means over polarisations. The film is free-standing and has that mean ε, and the sunlight is AM1.5G. The sphere is far smaller than the wavelength, and a value for a range is a mean over photon energy.", "The lowest plasmon is taken as the first energy at which ε₁ rises through zero with an ε₂ under 2, or under 5 if that zero is sharp. The strongest peak of energy loss can lie far higher. Over 8 eV ε₁ often grazes zero, so the plasmon can be many eV wide, and another zero could have counted. Its energy hasn't been tested against measurement.", "The remaining notes are on the crystal's structure and ground state.", "r²SCAN puts grey tin, the reference for Sn, about 0.1 eV per atom too far below white tin, the metal (against the real difference in Mehl et al., arXiv:2010.07168). So a metal's formation energy can be about 0.1 eV too high for each Sn atom, as our fit to measured intermetallics also finds, with a wide scatter. That changes its energy above the hull only where elemental Sn is a competing phase."], "values": {"unscreened_plasma_energy_of_free_electrons_eV": 9.75, "least_unscreened_plasma_energy_over_polarisations_eV": 9.0, "polarisation_of_plasmon_and_onset": "across c", "lowest_plasmon_eV": 12.1, "interband_onset_eV": null, "reflectance_percent": {"450 nm": 88, "550 nm": 88, "633 nm": 87, "650 nm": 86}, "permittivity_at_633_nm": {"ε1": -42, "ε2": 24}, "interband_ε2": {"0.5 eV": 123, "0.75 eV": 54, "1 eV": 37, "1.25 eV": 40, "1.5 eV": 48, "2 eV": 21, "3 eV": 5.9, "5 eV": 1.3}, "plasmonic_quality_−ε1/ε2_at_633_nm": 1.8, "colour_CIELAB": {"L*": 95, "a*": -1, "b*": 0, "C*": 1}, "sunlight_absorbed_by_an_opaque_piece_percent": 13, "daylight_through_a_10_nm_film_percent": 12, "width_of_hyperbolic_range_eV": 0.0, "absorption_of_a_small_sphere_in_water_um2_per_um3": {"400 to 700 nm": 4.1, "700 to 1350 nm": 1.4}, "mean_interband_ε2_from_800_to_2500_nm": 55}, "structure": {"cell": {"a": 3.172, "c": 5.377}, "sites": [["In", "1a", 0, 0, 0], ["Sn", "1d", 0.5, 0.5, 0.5]], "relaxed_in": "r²SCAN", "starting_structure": "a calculated one from the Alexandria database"}, "ground_state": {"method": "r²SCAN", "program": "dft", "energy_above_hull_meV_per_atom": 121, "magnetic_order": "none"}, "notes_on_the_results": {"notes": ["The free electrons' plasma energy is 9.75 eV (10.1 across c and 9.0 along c). The plasmon is given for light polarised across c, where the crystal conducts best. With the transitions between bands, the lowest plasmon lies at 12.10 eV, where that polarisation's ε₁ rises through zero and ε₂, with the free electrons' part, is 0.13.", "Up to 8 eV, the mean ε₂ of the transitions between bands has local peaks of 123 at 0.5 eV and 53 at 1.4 eV. For light polarised across c, the ε₂ of the transitions between bands is already over 1 at 0.3 eV, the lowest energy that is looked at, so no onset is given. A clear window, in which it stays under 1 just above the plasmon, is looked for only where the plasmon lies under 5 eV.", "The absorption of a small sphere of it in water has no strong, clear peak between 0.5 and 5 eV, but rises to 62 μm² per μm³ by 5 eV. The sphere's plasmon needs ε₁ near −3.5 and a small ε₂."]}, "run_times": {"this_property": ["r²SCAN single point with independent-particle optics (2 atoms, 1,152 k-points, 32 bands, k·p interpolation between the k-points): 36 s on 4 vCPUs (Intel Xeon)."]}}